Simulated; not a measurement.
{"formula": "RbMg2In2Cl7", "space_group": "C2/m", "property": "refractive index and optical absorption", "method": {"name": "r²SCAN+rVV10 by independent particles, moved to HSE06's gap, without excitons, local fields, phonons or spin–orbit coupling", "program": "dft", "known_error": "In our tests on 54 crystals with direct gaps over 1.2 eV, it missed the refractive index measured below the gap by 3% on average, while Abbe numbers were about a quarter too high, and absorption near the edge was often only half the measured."}, "notes": ["The onsets rest on HSE06's gap, which is too narrow in such halides, and leave out excitons, which lower a real edge and so take back part of that error. In our tests on five, that gap lay from 1.5 eV under the measured edge of absorption to 0.3 above it.", "Coordinates of k are in the reciprocal axes of the conventional cell.", "The remaining notes are on the crystal's structure and ground state.", "The gap of a halide in r²SCAN+rVV10 is typically 25 to 35% too narrow, by our tests."], "values": {"refractive_index_at_long_wavelengths": 1.88, "electronic_permittivity": 3.53, "refractive_index_at_589_nm": 1.93, "refractive_index_at_589_nm_by_polarisation": {"along b": 1.93, "at 35° from c": 1.93, "at 25° from a": 1.94}, "birefringence_at_long_wavelengths": 0.016, "birefringence_at_589_nm": 0.018, "abbe_number": 22, "onset_of_direct_absorption_at_1_per_μm_eV": 4.32, "onset_above_band_gap_eV": 0.08, "onset_of_direct_absorption_at_10_per_μm_eV": 4.38, "direct_absorption_at_589_nm_per_μm": 0, "efficiency_of_an_ideal_solar_cell_0.5_μm_thick_by_direct_absorption_percent": 0.0}, "structure": {"cell": {"a": 7.014, "b": 6.988, "c": 13.034, "beta": 100.67}, "sites": [["Rb", "2a", 0, 0, 0], ["Mg", "4i", 0.4299, 0, 0.8033], ["In", "4i", 0.1838, 0, 0.3731], ["Cl", "2b", 0, 0.5, 0], ["Cl", "4i", 0.381, 0, 0.6119], ["Cl", "8j", 0.1864, 0.252, 0.8077]], "relaxed_in": "r²SCAN+rVV10", "starting_structure": "a calculated one from the Alexandria database"}, "ground_state": {"method": "r²SCAN+rVV10", "program": "dft", "energy_above_hull_meV_per_atom": 26, "magnetic_order": "none"}, "notes_on_the_results": {"notes": ["Every transition is moved up by 0.57 eV, which makes the least direct gap 4.24 eV, as in HSE06. That is also its band gap.", "The transition across r²SCAN+rVV10's least direct gap, at the zone-boundary point k = (0.5, 0.5, −0.5), is forbidden or nearly so: its Kane energy 2|p|²/m is under 0.01 eV. The first transition at that point whose mean Kane energy is 1 eV or more lies 0.12 eV higher.", "The polarisations' onsets lie close together: their spread, from where one reaches 1 per μm to where all do, is 0.05 eV.", "Up to 11 eV, the mean ε₂, smoothed by 0.1 eV, has peaks of 2.4 at 5.0 eV, 5.4 at 6.0 eV and 4.3 at 10.6 eV."]}, "run_times": {"this_property": ["HSE06 single point with band energies (12 atoms, 18 k-points, bands at 2 k-points): 7 s on 16 vCPUs (AMD EPYC).", "r²SCAN+rVV10 single point with independent-particle optics (12 atoms, 64 k-points, 16-point k-mesh for the optics, 109 bands, k·p interpolation between the k-points): 1.7 min on 4 vCPUs (Intel Xeon).", "r²SCAN+rVV10 single point with independent-particle optics (12 atoms, 64 k-points, 1 k-point for the optics, 29 empty bands): 63 s on 4 vCPUs (Intel Xeon).", "Together these used 13 vCPU-minutes."]}}